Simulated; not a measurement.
{"formula": "CaNi2", "space_group": "Fd-3m", "property": "phonon-limited electrical resistivity", "method": {"name": "An attempt at harmonic phonons and their coupling to each spin's electrons by linear response in PBEsol, without spin–orbit coupling", "program": "dft", "known_error": "It leaves out magnons and disorder of the spins, and in our tests it gave 0.24 to 0.79 times the measured resistivities of seven magnets that are ordered at 300 K, and Fe's current a polarisation of 21%, against 77% measured in a film (arXiv:2412.20531)."}, "notes": ["It's in PBEsol since we don't run r²SCAN's linear response on magnets."], "caution": "The crystal's structure or ground state is in some doubt; see the notes after the results.", "values": {"resistivity_300K_microohm_cm": null}, "structure": {"origin_choice": 2, "cell": {"a": 7.12}, "sites": [["Ca", "8a", 0.125, 0.125, 0.125], ["Ni", "16d", 0.5, 0.5, 0.5]], "relaxed_in": "r²SCAN", "starting_structure": "a calculated one from the Materials Project"}, "ground_state": {"method": "r²SCAN", "program": "dft", "energy_above_hull_meV_per_atom": 0, "magnetic_order": "ferromagnetic", "kind_of_order_is_decided_in_this_method": false}, "notes_on_the_results": {"notes": ["No value is given. PBEsol loses its moments, so the response would be of another state than the ground state's. Either state may be the real one.", "The remaining notes are on the crystal's structure and ground state.", "The magnetic order is undecided, since the lowest states are too close to rank with confidence. DFT often gives a metal weak moments that the real one lacks, so this one's may not be real."]}, "run_times": {"this_property": ["PBEsol single point, 3 runs (6 atoms): from 4 s (5×5×5 k-mesh, spin-polarised) to 8 s (1,024 k-points, spin-polarised) on 4 vCPUs (Intel Xeon), summing to 17 s.", "PBEsol relaxation (6 atoms, 432 k-points, 6 steps): 6 s on 4 vCPUs (Intel Xeon).", "Together these used 92 vCPU-seconds."]}}